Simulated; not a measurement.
{"formula": "NaLiNpS3", "space_group": "P2_1/m", "property": "altermagnetism and spin splitting", "method": {"name": "r²SCAN", "program": "dft", "known_error": "Its classing of a given order agreed with a second analysis for all 137 antiferromagnets in our tests, so it is as sure as the calculated order and structure."}, "notes": ["These values belong to the calculated collinear order, which may well not be the real one, and another order would have others.", "The values leave out spin–orbit coupling.", "The remaining notes are on the crystal's structure and ground state.", "A partly filled 5f shell has several states in r²SCAN, and a calculation can end in one that is up to 0.1 eV per atom above the lowest, with another gap and another ranking of the magnetic orders.", "The moments on neptunium are the spins alone, without the orbital moment, which opposes the spin and is usually as large or larger. The real moments on neptunium, and their order, may be quite different, or they may vanish.", "r²SCAN puts the filled 5f levels of neptunium too high and the empty ones too low, so the real gap may be much wider than r²SCAN's.", "With spin–orbit coupling a gap in r²SCAN is usually too narrow, so it needn't be nearer the real one than the gap without.", "r²SCAN can choose the wrong magnetic order, or give one to a crystal that really has none."], "structure": {"cell": {"a": 6.891, "b": 4.029, "c": 9.469, "beta": 92.88}, "sites": [["Na", "2e", 0.0895, 0.25, 0.1792], ["Li", "2e", 0.7969, 0.25, 0.4755], ["Np", "2e", 0.4042, 0.25, 0.8146], ["S", "2e", 0.0835, 0.25, 0.6619], ["S", "2e", 0.4506, 0.25, 0.3312], ["S", "2e", 0.7243, 0.25, 0.0083]], "relaxed_in": "r²SCAN", "starting_structure": "a calculated one from the Alexandria database"}, "values": {"is_altermagnet": false, "largest_spin_moment_within_a_sphere_μB": 2.87}, "ground_state": {"method": "r²SCAN", "program": "dft", "energy_above_hull_meV_per_atom": 33, "magnetic_order": "antiferromagnetic"}, "notes_on_the_results": {"notes": ["In the calculated order, spins are parallel out to 4.03 Å, and opposed in all of the Np–Np pairs at 4.20 Å. The real crystal's pattern can be another.", "It isn't an altermagnet, since a translation takes one spin's atoms to the other's, which makes the two spins' bands the same at every k-point. None of the orders that were searched is one."]}}